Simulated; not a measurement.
{"formula": "Mg2PN3", "space_group": "Cmc2_1", "property": "electric field gradients and quadrupole couplings", "method": {"name": "r²SCAN", "program": "dft", "known_error": "In our tests on 74 crystals, 83 quadrupole couplings of various elements lay typically 10% from the measured ones, and within 25% four times in five, though small ones can be far off."}, "notes": ["The gradients are for atoms at rest. Vzz is the tensor's principal value of largest size. A coupling is the size of eQVzz/h, for the isotope's tabulated quadrupole moment Q (Stone, IAEA, INDC(NDS)-0833, 2021). A site's number counts its element's sites in the structure's order.", "The remaining notes are on the crystal's structure and ground state.", "The gap in r²SCAN is typically 20 to 30% too narrow, by our tests."], "caution": "Some of these results are doubtful; see the notes after them.", "structure": {"cell": {"a": 9.724, "b": 5.653, "c": 4.707}, "sites": [["Mg", "8b", 0.1633, 0.1662, 0], ["P", "4a", 0, 0.338, 0.4778], ["N", "4a", 0, 0.3901, 0.1233], ["N", "8b", 0.1405, 0.1969, 0.5496]], "relaxed_in": "r²SCAN", "starting_structure": "a calculated one from the Materials Project"}, "values": {"sites": {"Mg": {"Vzz_1e21_V_per_m2": 0.97, "asymmetry": 0.74, "isotope": "25Mg", "quadrupole_coupling_size_MHz": 4.66, "highest_NQR_line_MHz": 1.29}, "P": {"Vzz_1e21_V_per_m2": -4.21, "asymmetry": 0.81}, "N1": {"Vzz_1e21_V_per_m2": 5.29, "asymmetry": 0.89, "Vzz_axis": "at 27° to its shortest bond (to P)", "isotope": "14N", "quadrupole_coupling_size_MHz": 2.61, "highest_NQR_line_MHz": 2.54}, "N2": {"Vzz_1e21_V_per_m2": 3.75, "asymmetry": 0.25, "Vzz_axis": "towards a neighbouring P", "isotope": "14N", "quadrupole_coupling_size_MHz": 1.86, "highest_NQR_line_MHz": 1.51}}}, "ground_state": {"method": "r²SCAN", "program": "dft", "energy_above_hull_meV_per_atom": 0, "magnetic_order": "none"}, "notes_on_the_results": {"notes": ["By Löwdin's projections, N1's p orbital along the axis of Vzz holds 1.33 electrons, and the two across it 1.68 each on average; N2's p orbital along the axis of Vzz holds 1.45 electrons, and the two across it 1.71 each on average. These counts move charge from anions to cations, so they compare only between sites with like neighbours, and to about 0.03 electron. They can explain a change of tens of percent in a gradient, but no smaller one.", "Where the asymmetry is near 1, Vzz's sign and axis say little."]}, "run_times": {"this_property": ["r²SCAN single point with electric field gradients (12 atoms, 288 k-points): 18 s on 4 vCPUs (Intel Xeon).", "r²SCAN single point (12 atoms, 288 k-points): 14 s on 4 vCPUs (AMD EPYC).", "Together these used 2.1 vCPU-minutes."]}}